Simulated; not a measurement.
{"formula": "Li2YAcTe4", "space_group": "P2/m", "property": "spin–orbit splittings at the band edges", "method": {"name": "r²SCAN with spin–orbit coupling", "program": "dft", "known_error": "In our tests on 11 semiconductors with no atom heavier than tellurium, r²SCAN's split-off energies were typically 5% under the measured ones (in Carrier and Wei, arXiv:cond-mat/0403409), while its gaps are usually too narrow, and its spin splittings have had only one test against measurement (Sakano et al., arXiv:1205.3005)."}, "notes": ["The bands, and so the gap, were made self-consistent with spin–orbit coupling, with no atom moved.", "The crystal has an inversion, which with time reversal keeps every level twofold, so no band's spins are split.", "Coordinates of k are in the reciprocal axes of the conventional cell.", "The remaining notes are on the crystal's structure and ground state.", "The gap in r²SCAN+rVV10 is typically 20 to 30% too narrow, by our tests.", "With spin–orbit coupling a gap in r²SCAN+rVV10 is usually too narrow, so it needn't be nearer the real one than the gap without."], "structure": {"cell": {"a": 7.536, "b": 4.493, "c": 7.816, "beta": 110.1}, "sites": [["Li", "1a", 0, 0, 0], ["Li", "1f", 0, 0.5, 0.5], ["Y", "1e", 0.5, 0.5, 0], ["Ac", "1g", 0.5, 0, 0.5], ["Te", "2m", 0.2423, 0, 0.7635], ["Te", "2n", 0.2332, 0.5, 0.2266]], "relaxed_in": "r²SCAN+rVV10", "starting_structure": "a calculated one from the Alexandria database"}, "values": {"r²SCAN_gap_without_the_coupling_eV": 1.4, "r²SCAN_gap_with_the_coupling_eV": 1.18, "valence_top_at": "Γ", "conduction_bottom_at": "zone-boundary point k = (0.5, 0.5, −0.5)", "valence_spin_splitting_meV": 0, "valence_spin_splitting_coefficient_α_eV_Å": 0, "conduction_spin_splitting_meV": 0, "conduction_spin_splitting_coefficient_α_eV_Å": 0}, "ground_state": {"method": "r²SCAN+rVV10", "program": "dft", "energy_above_hull_meV_per_atom": 48, "magnetic_order": "none"}, "notes_on_the_results": {"notes": ["Without the coupling, the valence edge at Γ has three levels within 222 meV. With it, the second pair of levels there lies 143 meV lower than the first, and the third 976 meV lower. The closest fit to one threefold level has a split-off energy of 889 meV. That doesn't count as a value, since without the coupling another level lies 924 meV lower, and the coupling here may be strong enough to mingle the two.", "Without the coupling, the conduction edge isn't a threefold level that lies clear of the other bands, so it gets no split-off energy."]}, "run_times": {"this_property": ["r²SCAN single point, 2 runs (8 atoms): 13 s (36 k-points) and 36 s (150 k-points) on 4 vCPUs (Intel Xeon).", "r²SCAN single point with band energies, 2 runs (8 atoms, 36 k-points): 22 s (bands at 19 k-points) and 42 s (bands at 94 k-points) on 4 vCPUs (Intel Xeon).", "r²SCAN+SOC single point with band energies (8 atoms, 36 k-points, with a search for the band edges over many further k-points): 3.3 min on 16 vCPUs (Intel Xeon).", "Together these used 60 vCPU-minutes."]}}